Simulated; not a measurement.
{"formula": "Fe6CoIr", "space_group": "P4/mmm", "property": "plasma frequency and Fermi velocity", "method": {"name": "r²SCAN", "program": "The DFT code and BoltzTraP2 26.3.1", "known_error": "In our tests on 28 metals, its plasma frequencies missed the measured ones by 13% in the median and were mostly too high, most of all in the magnets Fe and FeSn, at 1.7 and 2.6 times the measured."}, "notes": ["BoltzTraP2 interpolated the bands from 205 irreducible k-points. The sums over the Fermi surface are at 300 K, without spin–orbit coupling. The plasma frequency is Drude's, unscreened. All electrons are taken to have one mean free path λ, which isn't calculated. Correlations that make electrons heavier are left out.", "These are the figures of the magnetic order that is given, and can change much with that order.", "The remaining notes are on the crystal's structure and ground state.", "r²SCAN puts the magnetic metals Cr, Fe and Co too low in energy beside many of their compounds, so one that has been made can seem unstable, most of all where that element is among its competing phases.", "The magnetic orders were compared without spin–orbit coupling, which is strong on Ir, and can change which is lowest.", "r²SCAN can give a metal moments that are too large, or that the real one lacks, and can choose the wrong order."], "values": {"plasma_frequency_eV": 5.28, "rms_fermi_velocity_1e5_m_per_s": 6.45, "resistivity_times_mean_free_path_1e-16_ohm_m2": 13.0, "lowest_plasma_frequency_eV": 5.24, "highest_plasma_frequency_eV": 5.3, "resistivity_times_mean_free_path_along_best_axis_1e-16_ohm_m2": 13.0, "resistivity_times_mean_free_path_along_worst_axis_1e-16_ohm_m2": 13.2, "spin_polarisation_of_current_percent": 45}, "structure": {"cell": {"a": 4.09, "c": 5.782}, "sites": [["Fe", "1a", 0, 0, 0], ["Fe", "1d", 0.5, 0.5, 0.5], ["Fe", "4i", 0, 0.5, 0.259], ["Co", "1b", 0, 0, 0.5], ["Ir", "1c", 0.5, 0.5, 0]], "relaxed_in": "r²SCAN", "starting_structure": "a calculated one from the Open Quantum Materials Database"}, "ground_state": {"method": "r²SCAN", "program": "dft", "energy_above_hull_meV_per_atom": 10, "magnetic_order": "ferromagnetic"}, "notes_on_the_results": {"notes": ["The plasma frequency is 5.30 eV in the ab plane and 5.24 along c, with a root mean square of 5.28.", "The resistivity times λ is 13.0 × 10⁻¹⁶ Ω m² in the ab plane and 13.2 along c, with a harmonic mean of 13.0.", "The mean plasma frequency is 4.49 eV for the majority spin and 2.78 eV for the minority spin, which add in squares. In these sums the two spins have 0.12 and 0.19 states per eV and atom, with root-mean-square velocities of 8.89 and 4.31 × 10⁵ m/s. With one relaxation time, the current's spin polarisation is 45%, in favour of the majority spin."]}, "run_times": {"this_property": ["r²SCAN single point with band energies, 3 runs (8 atoms, 864 k-points, spin-polarised): from 13 s (bands at 84 k-points) to 27 s (bands at 320 k-points) on 16 vCPUs (AMD EPYC), summing to 53 s.", "BoltzTraP2, band interpolation and Boltzmann transport, 2 runs (8 atoms, 21 bands): 28 s (205 irreducible k-points) and 29 s (84 irreducible k-points) on 4 vCPUs (Intel Xeon).", "Together these used 18 vCPU-minutes."]}}